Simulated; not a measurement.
{"formula": "ScAlO3", "space_group": "Pnma", "property": "core-level binding energy in X-ray photoemission", "of": {"line": "O 1s"}, "method": {"name": "HSE06 without the valence electrons' spin–orbit coupling, with a core electron taken out of one atom in a supercell of 80 atoms, and the valence electrons relaxed (ΔSCF)", "program": "dft", "known_error": "In our tests without moments, this calculation in HSE06 missed 25 measured lines of B to Ti by 0.45 eV on average, mostly on the low side."}, "notes": ["The hole leaves the supercell charged. The DFT code adds 0.56 eV for its periodic images, with the electrons' permittivity of 4.0 to 4.2 that it gives in r²SCAN.", "Counted from the valence band's top, an energy tells as much of that top as of the atom's charge, and a spectrum that is counted from the Fermi level would lie higher.", "The sites of O are numbered as the structure lists them, and a value without a site is the mean over its atoms.", "The energies are the calculation's own, with no measured line to set their scale. In the supercell, the DFT code's search for a lower state of the electrons was off. Satellites, vibrations and surfaces are left out.", "The remaining notes are on the crystal's structure and ground state.", "The gap in r²SCAN is typically 20 to 30% too narrow, by our tests."], "values": {"binding_energy_from_the_valence_band_top_eV": 526.73, "binding_energy_from_the_valence_band_top_by_site_eV": {"O1": 526.72, "O2": 526.74}, "counted_from": "the valence band's top"}, "structure": {"cell": {"a": 5.223, "b": 7.211, "c": 4.928}, "sites": [["Sc", "4c", 0.0695, 0.25, 0.4783], ["Al", "4a", 0, 0, 0], ["O", "4c", 0.4555, 0.25, 0.6208], ["O", "8d", 0.1948, 0.5617, 0.6916]], "relaxed_in": "r²SCAN", "starting_structure": "a measured one from the Crystallography Open Database"}, "ground_state": {"method": "r²SCAN", "program": "dft", "energy_above_hull_meV_per_atom": 14, "magnetic_order": "none"}, "notes_on_the_results": {"notes": ["The same calculation in plain r²SCAN gives a mean of 528.14 eV. Part of that difference is the core's own, and alike in all of the element's crystals."]}, "run_times": {"this_property": ["HSE06 single point (20 atoms, 32 k-points): 24 s on 16 vCPUs (AMD EPYC).", "r²SCAN DFPT permittivity and Born charges with their ground state (20 atoms, 72 k-points): 88 s on 16 vCPUs (Intel Xeon).", "pydefect, image-charge correction: 2 s on 4 vCPUs (AMD EPYC).", "HSE06 ΔSCF core-level binding energy from a ground state and a spin-polarised core-hole run, 2 runs (80 atoms, 8 k-points): 17 to 24 min each on 16 vCPUs (AMD EPYC).", "r²SCAN single point (20 atoms, 32 k-points): 7 s on 4 vCPUs (AMD EPYC).", "r²SCAN ΔSCF core-level binding energy from a ground state and a spin-polarised core-hole run, 2 runs (80 atoms, 8 k-points): 34 to 39 s each on 16 vCPUs (AMD EPYC).", "Together these used 12 vCPU-hours."]}}